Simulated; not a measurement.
{"material": "Rh on BAs(110)", "family": "semiconductors under one contact", "design": {"semiconductor": "BAs", "face": "(110)", "contact": "Rh"}, "name": "Rh on BAs(110)", "semiconductor": "BAs", "semiconductor_face": "(110)", "contact": "Rh", "contact_structure": "fcc", "contact_space_group": "Fm-3m", "spin": "none, so any magnetic order is left out", "terminating_element": null, "segregated_element": null, "method": "Periodic cells of alternating semiconductor and contact, each with two interfaces and its own orientation of the contact, which takes the strain. The learned potential PET-MAD chose each cell's endings and arrangement. Our DFT code then relaxed all but the semiconductor's middle in r²SCAN (PAW, 480 eV). A barrier joins r²SCAN's Fermi level to the bulk's HSE06 band edges through the electrostatic potential in that middle, with spin–orbit coupling in the valence edge. It and the interface energy are means of the cell's two interfaces. The interface energy is against the bulk semiconductor and the strained contact, whose strain energy is the learned potential's, at the chemical potentials given, which are in the middle of any range that is left free, and against the pure element for any added atoms. That with no reservoir has each cell at the potentials that favour it least, of those that the two crystals allow. A relaxation has settled once its forces are under 0.12 eV/Å and the next step promises under 0.03 eV, or once they are under 0.35 eV/Å and two steps have gained under 0.03 eV.", "check_against_measurements": {"summary": "The calculated electron barriers were compared with 84 published values, for cleanly laid metals and a few silicides on 16 semiconductors, and their difference between two semiconductors under one contact was 0.42 eV off (root mean square), or 0.38 eV without two partly finished cases. Diamond, SiC, GaN and ZnO were then set aside, as their barriers had been 0.6 to 1.2 eV off in separate checks of changing the contact, and on the other eleven it was 0.30 eV off, against 0.58 eV for predicting none, with barriers that were 0.16 eV too low on average, and nearly 0.4 eV on ZnS, ZnTe and CdTe. The difference between two contacts on one III–V crystal was worse than predicting none, and so was that between two nitrides or other such compounds on Si or Ge. On Ge, counting a later comparison, six of the seven contacts that were calculated under 0.35 eV measure 0.49 to 0.60. The ordered alloys, InAs, GaSb, AlSb, AlP, BP, BAs, BeTe, CdSe, the polar faces of CdS, compound contacts on any of these but Si and Ge, hole barriers, interface energies and the effect of changing the face are unchecked.", "properties": {"electron barrier": {"bar": "missed, with an error in a change of 0.42 eV, against a bar of 0.40 and 1.50 for predicting no change, once two partly finished cases are counted", "least_change_taken_as_resolved": "0.45 eV"}}, "failed": {"a barrier's change between two contacts on one III–V crystal": "an error in a change of 0.22 eV, against a bar of 0.40 and 0.17 for predicting no change", "a barrier's change between two nitrides or other such compounds on Si or Ge": "an error in a change of 0.36 eV, against a bar of 0.40 and 0.26 for predicting no change"}}, "notes": ["arsenic's chemical potential is against its layers as r²SCAN relaxed them, which lie much further apart than in grey arsenic", "every interface is clean and at 0 K; the search lets the outer 3 to 4 Å of each crystal mix, which for a reactive metal can take up most or all of the contact, as that may be only 11 Å thick", "the search is short and can miss the lowest arrangement, and the barriers have no image lowering or band bending", "the k-mesh is shifted to leave out the zone's centre, so states at a band's very edge aren't sampled; a negative barrier means that the Fermi level lies in the band, and its size is rough", "VASP supplied the band edges' small steps from the k-mesh to the true extrema, and the spin–orbit shift"], "caution": "Some of these results are doubtful; see the notes after them.", "electron_barrier_eV": 1.39, "hole_barrier_eV": 0.37, "hse06_band_gap_eV": 1.76, "interface_energy_J_per_m2": -0.09, "interface_energy_with_no_reservoir_J_per_m2": -0.07, "values_are": "means over the cells", "cells_without_a_result": 0, "barrier_standard_error_eV": 0.16, "barrier_standard_error_is": "from these cells' scatter", "chemical_potentials_against_the_elements_eV": {"B": -0.1, "As": -0.1, "Rh": 0.0}, "cells": [{"contact_face": "(100)", "contact_strains_percent": [2.9, -3.0], "area_angstrom2": 64.8, "formula": "As54B52Rh63", "electron_barrier_eV": 1.23, "hole_barrier_eV": 0.53, "interface_energy_J_per_m2": -0.08, "k_mesh": [6, 2, 1], "largest_force_eV_per_angstrom": 0.107, "relaxation_settled": true, "thickest_mixed_layer_angstrom": 3.8, "contact_atoms": 63, "contact_atoms_over_3.6_angstrom_from_the_semiconductors": 16, "structure_from_the_learned_potential": {"lattice_angstrom": [[3.384, 4.786, 0.0], [-10.154, 4.786, 0.0], [2.312, -2.508, 36.03]], "species": ["Rh", "Rh", "Rh", "Rh", "Rh", "Rh", "Rh", "Rh", "Rh", "B", "B", "B", "B", "As", "Rh", "Rh", "Rh", "Rh", "Rh", "Rh", "Rh", "B", "Rh", "As", "As", "As", "As", "As", "As", "As", "As", "B", "B", "B", "B", "B", "As", "B", "As", "B", "As", "As", "B", "As", "B", "As", "B", "As", "B", "As", "B", "As", "B", "As", "B", "As", "B", "As", "B", "As", "B", "As", "B", "As", "B", "As", "B", "As", "B", "As", "B", "As", "B", "As", "B", "As", "B", "As", "B", "As", "B", "As", "B", "As", "B", "As", "B", "As", "B", "As", "B", "As", "B", "As", "B", "As", "B", "As", "B", "As", "B", "As", "B", "B", "As", "As", "B", "As", "B", "As", "B", "As", "As", "B", "As", "As", "Rh", "As", "As", "Rh", "Rh", "As", "Rh", "Rh", "Rh", "Rh", "Rh", "Rh", "B", "B", "Rh", "B", "B", "Rh", "Rh", "Rh", "Rh", "Rh", "Rh", "Rh", "Rh", "Rh", "Rh", "Rh", "Rh", "Rh", "Rh", "Rh", "Rh", "Rh", "Rh", "Rh", "Rh", "Rh", "Rh", "Rh", "Rh", "Rh", "Rh", "Rh", "Rh", "Rh", "Rh", "Rh", "Rh", "Rh", "Rh", "Rh", "Rh"], "cartesian_positions_angstrom": [[-6.514, 7.268, -14.04], [0.946, 2.916, -13.94], [-1.421, 6.087, -14.109], [-6.991, 4.429, -13.979], [-4.02, 6.497, -13.948], [1.155, 5.579, -13.906], [-9.686, 5.096, -13.71], [-4.248, 3.826, -13.698], [-1.622, 3.358, -13.5], [-5.991, 2.935, -13.007], [-2.738, 4.997, -12.782], [-0.711, 1.609, -12.609], [-3.232, 2.272, -12.564], [-7.67, 6.144, -12.384], [1.817, 4.182, -11.775], [-5.456, 5.39, -11.87], [-0.739, 5.338, -11.757], [-4.99, 8.365, -11.686], [-3.074, 6.506, -11.374], [0.798, 1.532, -10.889], [-1.8, 2.177, -10.877], [-5.014, 6.724, -10.442], [-4.344, 2.968, -10.444], [0.0, 3.73, -10.215], [-6.696, 8.877, -10.188], [-6.484, 4.032, -10.224], [-3.365, 4.606, -8.94], [-1.412, 6.188, -8.656], [-1.684, 1.226, -8.521], [-8.507, 6.035, -8.49], [-5.197, 6.163, -8.47], [0.07, 4.761, -8.421], [-6.808, 4.885, -8.4], [0.011, 0.035, -8.291], [-5.081, 2.396, -6.808], [-1.68, 2.381, -6.777], [-6.752, 3.62, -6.78], [1.673, 2.42, -6.769], [-0.013, 3.597, -6.752], [-5.061, 7.238, -6.741], [-6.791, 8.372, -6.711], [-3.363, 3.53, -6.697], [-6.759, 4.793, -5.076], [-5.069, 5.99, -5.081], [-3.382, 4.799, -5.072], [-1.691, 5.984, -5.099], [-0.002, 0.001, -5.048], [-8.465, 5.981, -5.085], [-0.003, 4.788, -5.071], [-1.689, 1.19, -5.074], [-5.077, 7.18, -3.384], [-6.769, 3.59, -3.384], [-1.692, 7.18, -3.384], [-3.384, 3.59, -3.384], [-8.461, 7.18, -3.384], [-6.769, 8.376, -3.384], [-1.692, 2.393, -3.384], [0.0, 3.59, -3.384], [-6.769, 4.786, -1.692], [-5.077, 5.983, -1.692], [-3.384, 4.786, -1.692], [-1.692, 5.983, -1.692], [-10.154, 4.786, -1.692], [-8.461, 5.983, -1.692], [0.0, 4.786, -1.692], [-1.692, 1.197, -1.692], [-5.077, 7.18, 0.0], [-6.769, 3.59, 0.0], [-5.077, 2.393, 0.0], [-3.384, 3.59, 0.0], [1.692, 2.393, 0.0], [-6.769, 8.376, 0.0], [-1.692, 2.393, 0.0], [0.0, 3.59, 0.0], [-6.769, 4.786, 1.692], [-5.077, 5.983, 1.692], [-3.384, 4.786, 1.692], [-1.692, 5.983, 1.692], [0.0, 0.0, 1.692], [-8.461, 5.983, 1.692], [0.0, 4.786, 1.692], [-1.692, 1.197, 1.692], [-5.077, 7.18, 3.384], [-6.769, 3.59, 3.384], [-5.077, 2.393, 3.384], [-3.384, 3.59, 3.384], [-8.461, 7.18, 3.384], [-6.769, 8.376, 3.384], [-1.692, 2.393, 3.384], [0.0, 3.59, 3.384], [-6.75, 4.791, 5.089], [-5.068, 5.996, 5.065], [-3.392, 4.776, 5.098], [-1.7, 5.977, 5.085], [-0.003, 0.012, 5.069], [-8.451, 5.981, 5.073], [-0.014, 4.776, 5.068], [-1.709, 1.186, 5.066], [-5.066, 7.232, 6.714], [-0.023, 3.535, 6.726], [1.692, 2.425, 6.733], [-6.77, 8.398, 6.758], [-1.72, 2.357, 6.763], [-5.072, 2.391, 6.797], [-6.748, 3.605, 6.807], [-3.387, 3.57, 6.81], [-6.774, 4.937, 8.388], [-5.029, 6.099, 8.406], [-0.006, 4.673, 8.398], [-1.677, 5.872, 8.413], [-0.01, 0.06, 8.415], [-8.492, 6.066, 8.436], [-1.762, 1.152, 8.452], [-3.444, 4.821, 8.459], [-6.614, 8.581, 10.201], [-0.031, 3.526, 10.205], [-4.495, 7.548, 10.328], [-3.458, 4.159, 10.46], [-6.81, 4.913, 10.539], [-2.038, 2.246, 10.592], [-8.23, 6.936, 10.74], [-1.222, 6.556, 10.763], [-5.45, 3.625, 12.007], [-0.15, 5.0, 12.155], [-2.971, 5.652, 12.208], [-5.939, 6.341, 12.35], [-8.371, 4.513, 12.386], [2.543, 4.269, 12.351], [-4.068, 7.397, 12.363], [-1.824, 1.265, 12.393], [-0.117, 2.357, 12.513], [-8.04, 6.771, 13.08], [-3.206, 3.071, 14.019], [-1.405, 6.706, 14.261], [-1.549, 4.136, 14.286], [-4.38, 4.714, 14.362], [-2.016, 1.388, 14.41], [-3.963, 7.358, 14.405], [-6.583, 7.85, 14.507], [-9.51, 5.666, 14.507], [-6.929, 5.216, 14.531], [1.01, 3.531, 14.514], [-5.426, 6.258, 16.366], [-5.823, 3.584, 16.309], [-2.816, 5.732, 16.314], [-8.057, 6.766, 16.417], [-8.433, 4.106, 16.4], [-0.532, 2.516, 16.366], [2.474, 4.635, 16.398], [-3.178, 3.074, 16.276], [-0.178, 5.163, 16.322], [-6.936, 5.182, 18.294], [-3.907, 7.313, 18.28], [-4.317, 4.648, 18.237], [0.576, 0.93, 18.29], [-6.552, 7.835, 18.315], [-2.081, 1.466, 18.22], [0.97, 3.582, 18.284], [-1.29, 6.798, 18.173], [-1.68, 4.129, 18.219], [-8.446, 4.1, 20.254], [-5.386, 6.255, 20.192], [-5.83, 3.606, 20.182], [2.506, 4.671, 20.17], [-8.086, 6.719, 20.178], [-0.155, 5.189, 20.115], [-0.607, 2.484, 20.126], [-2.748, 5.739, 20.073], [-3.199, 3.067, 20.106]]}, "structure_relaxed_in_r2scan": {"lattice_angstrom": [[3.384, 4.786, 0.0], [-10.154, 4.786, 0.0], [2.346, -2.516, 36.03]], "species": ["Rh", "Rh", "Rh", "Rh", "Rh", "Rh", "Rh", "Rh", "Rh", "B", "B", "B", "B", "As", "Rh", "Rh", "Rh", "Rh", "Rh", "Rh", "Rh", "B", "Rh", "As", "As", "As", "As", "As", "As", "As", "As", "B", "B", "B", "B", "B", "As", "B", "As", "B", "As", "As", "B", "As", "B", "As", "B", "As", "B", "As", "B", "As", "B", "As", "B", "As", "B", "As", "B", "As", "B", "As", "B", "As", "B", "As", "B", "As", "B", "As", "B", "As", "B", "As", "B", "As", "B", "As", "B", "As", "B", "As", "B", "As", "B", "As", "B", "As", "B", "As", "B", "As", "B", "As", "B", "As", "B", "As", "B", "As", "B", "As", "B", "B", "As", "As", "B", "As", "B", "As", "B", "As", "As", "B", "As", "As", "Rh", "As", "As", "Rh", "Rh", "As", "Rh", "Rh", "Rh", "Rh", "Rh", "Rh", "B", "B", "Rh", "B", "B", "Rh", "Rh", "Rh", "Rh", "Rh", "Rh", "Rh", "Rh", "Rh", "Rh", "Rh", "Rh", "Rh", "Rh", "Rh", "Rh", "Rh", "Rh", "Rh", "Rh", "Rh", "Rh", "Rh", "Rh", "Rh", "Rh", "Rh", "Rh", "Rh", "Rh", "Rh", "Rh", "Rh", "Rh", "Rh", "Rh"], "cartesian_positions_angstrom": [[-6.544, 7.241, -14.035], [0.882, 2.917, -13.894], [-1.433, 6.122, -14.046], [-7.006, 4.458, -14.017], [-4.038, 6.557, -13.984], [1.166, 5.602, -13.915], [-9.712, 5.083, -13.747], [-4.285, 3.882, -13.788], [-1.672, 3.39, -13.528], [-6.004, 2.989, -13.023], [-2.786, 5.001, -12.825], [-0.701, 1.658, -12.618], [-3.255, 2.263, -12.64], [-7.714, 6.123, -12.419], [1.828, 4.239, -11.78], [-5.46, 5.403, -11.904], [-0.699, 5.322, -11.738], [-4.991, 8.365, -11.701], [-3.066, 6.499, -11.444], [0.797, 1.536, -10.872], [-1.822, 2.251, -10.883], [-5.001, 6.729, -10.469], [-4.374, 2.94, -10.433], [0.048, 3.724, -10.193], [-6.682, 8.867, -10.184], [-6.481, 4.045, -10.241], [-3.354, 4.544, -8.932], [-1.444, 6.139, -8.659], [-1.671, 1.225, -8.524], [-8.489, 6.025, -8.479], [-5.178, 6.137, -8.48], [0.076, 4.76, -8.413], [-6.798, 4.877, -8.403], [0.018, 0.035, -8.288], [-5.076, 2.376, -6.802], [-1.674, 2.372, -6.772], [-6.745, 3.616, -6.78], [1.682, 2.406, -6.756], [0.0, 3.594, -6.738], [-5.06, 7.233, -6.745], [-6.787, 8.373, -6.702], [-3.368, 3.52, -6.688], [-6.76, 4.789, -5.076], [-5.07, 5.993, -5.082], [-3.386, 4.798, -5.07], [-1.689, 5.978, -5.092], [0.001, -0.003, -5.043], [-8.462, 5.979, -5.08], [-0.001, 4.783, -5.064], [-1.687, 1.185, -5.072], [-5.077, 7.18, -3.384], [-6.769, 3.59, -3.384], [-1.692, 7.18, -3.384], [-3.384, 3.59, -3.384], [-8.461, 7.18, -3.384], [-6.769, 8.376, -3.384], [-1.692, 2.393, -3.384], [0.0, 3.59, -3.384], [-6.769, 4.786, -1.692], [-5.077, 5.983, -1.692], [-3.384, 4.786, -1.692], [-1.692, 5.983, -1.692], [-10.154, 4.786, -1.692], [-8.461, 5.983, -1.692], [0.0, 4.786, -1.692], [-1.692, 1.197, -1.692], [-5.077, 7.18, 0.0], [-6.769, 3.59, 0.0], [-5.077, 2.393, 0.0], [-3.384, 3.59, 0.0], [1.692, 2.393, 0.0], [-6.769, 8.376, 0.0], [-1.692, 2.393, 0.0], [0.0, 3.59, 0.0], [-6.769, 4.786, 1.692], [-5.077, 5.983, 1.692], [-3.384, 4.786, 1.692], [-1.692, 5.983, 1.692], [0.0, 0.0, 1.692], [-8.461, 5.983, 1.692], [0.0, 4.786, 1.692], [-1.692, 1.197, 1.692], [-5.077, 7.18, 3.384], [-6.769, 3.59, 3.384], [-5.077, 2.393, 3.384], [-3.384, 3.59, 3.384], [-8.461, 7.18, 3.384], [-6.769, 8.376, 3.384], [-1.692, 2.393, 3.384], [0.0, 3.59, 3.384], [-6.751, 4.795, 5.087], [-5.069, 6.004, 5.066], [-3.394, 4.781, 5.092], [-1.701, 5.98, 5.081], [-0.003, 0.015, 5.066], [-8.452, 5.984, 5.073], [-0.017, 4.781, 5.067], [-1.707, 1.188, 5.065], [-5.066, 7.249, 6.707], [-0.02, 3.545, 6.721], [1.691, 2.428, 6.728], [-6.777, 8.414, 6.755], [-1.717, 2.361, 6.756], [-5.078, 2.389, 6.785], [-6.747, 3.617, 6.806], [-3.39, 3.566, 6.793], [-6.761, 4.959, 8.396], [-5.039, 6.107, 8.387], [-0.006, 4.674, 8.416], [-1.682, 5.858, 8.399], [-0.01, 0.074, 8.441], [-8.488, 6.074, 8.426], [-1.767, 1.177, 8.46], [-3.459, 4.816, 8.442], [-6.656, 8.533, 10.19], [-0.034, 3.53, 10.205], [-4.572, 7.481, 10.349], [-3.516, 4.15, 10.432], [-6.87, 4.829, 10.515], [-2.043, 2.267, 10.607], [-8.27, 6.908, 10.725], [-1.222, 6.548, 10.747], [-5.478, 3.606, 11.983], [-0.151, 5.006, 12.174], [-2.952, 5.609, 12.182], [-5.967, 6.302, 12.327], [-8.348, 4.422, 12.426], [2.559, 4.274, 12.358], [-4.094, 7.316, 12.403], [-1.811, 1.252, 12.418], [-0.134, 2.356, 12.499], [-8.048, 6.81, 13.183], [-3.21, 3.067, 14.129], [-1.403, 6.698, 14.233], [-1.556, 4.144, 14.296], [-4.359, 4.727, 14.332], [-1.999, 1.391, 14.428], [-3.948, 7.359, 14.45], [-6.568, 7.84, 14.477], [-9.488, 5.661, 14.477], [-6.902, 5.209, 14.511], [1.003, 3.549, 14.487], [-5.409, 6.255, 16.37], [-5.805, 3.608, 16.314], [-2.794, 5.739, 16.322], [-8.05, 6.765, 16.394], [-8.421, 4.11, 16.391], [-0.516, 2.509, 16.36], [2.499, 4.624, 16.389], [-3.171, 3.064, 16.321], [-0.172, 5.163, 16.332], [-6.934, 5.185, 18.287], [-3.888, 7.306, 18.274], [-4.311, 4.649, 18.235], [0.599, 0.931, 18.286], [-6.53, 7.83, 18.3], [-2.055, 1.456, 18.217], [0.982, 3.57, 18.275], [-1.278, 6.787, 18.217], [-1.664, 4.116, 18.208], [-8.431, 4.11, 20.233], [-5.388, 6.25, 20.184], [-5.821, 3.609, 20.179], [2.491, 4.646, 20.136], [-8.06, 6.742, 20.183], [-0.144, 5.179, 20.108], [-0.572, 2.49, 20.116], [-2.753, 5.714, 20.081], [-3.184, 3.061, 20.084]]}}, {"contact_face": "(100)", "contact_strains_percent": [2.9, -3.0], "area_angstrom2": 64.8, "formula": "As53B53Rh63", "electron_barrier_eV": 1.55, "hole_barrier_eV": 0.22, "interface_energy_J_per_m2": -0.09, "k_mesh": [4, 4, 1], "largest_force_eV_per_angstrom": 0.072, "relaxation_settled": true, "thickest_mixed_layer_angstrom": 4.0, "contact_atoms": 63, "contact_atoms_over_3.6_angstrom_from_the_semiconductors": 16, "structure_from_the_learned_potential": {"lattice_angstrom": [[6.769, 4.786, 0.0], [-6.769, 4.786, 0.0], [-0.568, 4.401, 36.068]], "species": ["As", "Rh", "Rh", "Rh", "Rh", "Rh", "Rh", "Rh", "B", "B", "Rh", "B", "B", "B", "Rh", "Rh", "Rh", "Rh", "Rh", "Rh", "Rh", "Rh", "Rh", "Rh", "As", "As", "As", "As", "As", "As", "As", "As", "B", "B", "B", "B", "B", "As", "As", "B", "As", "B", "B", "As", "B", "B", "As", "As", "B", "As", "As", "B", "B", "As", "B", "As", "B", "As", "B", "As", "B", "As", "B", "As", "B", "As", "B", "As", "B", "As", "B", "As", "B", "As", "B", "As", "B", "As", "B", "As", "B", "As", "B", "As", "B", "As", "B", "As", "B", "As", "B", "As", "B", "As", "B", "As", "B", "As", "B", "As", "B", "As", "B", "As", "B", "As", "B", "As", "B", "B", "B", "As", "As", "As", "B", "As", "As", "As", "As", "B", "As", "Rh", "Rh", "Rh", "Rh", "Rh", "Rh", "Rh", "Rh", "B", "Rh", "B", "B", "Rh", "Rh", "Rh", "Rh", "Rh", "Rh", "Rh", "Rh", "Rh", "Rh", "Rh", "Rh", "Rh", "Rh", "Rh", "Rh", "Rh", "Rh", "Rh", "Rh", "Rh", "Rh", "Rh", "Rh", "Rh", "Rh", "Rh", "Rh", "Rh", "Rh", "Rh", "Rh", "Rh", "Rh", "Rh", "Rh"], "cartesian_positions_angstrom": [[1.833, 2.011, -16.291], [-4.128, 3.021, -16.227], [-0.706, 7.439, -16.187], [1.309, 5.513, -16.107], [3.557, 3.831, -16.193], [-2.868, 5.392, -16.138], [-0.282, 3.338, -16.086], [5.606, 5.535, -15.8], [3.504, 5.924, -15.836], [-0.772, 5.44, -15.668], [-5.309, 5.104, -14.65], [-0.385, 8.82, -14.481], [-3.568, 4.027, -14.473], [3.547, 4.59, -14.287], [2.055, 3.069, -14.038], [0.928, 7.204, -14.008], [-1.563, 4.472, -14.051], [3.768, 6.795, -13.951], [-1.939, 7.576, -13.842], [-0.351, 2.222, -13.611], [0.068, 9.373, -12.39], [-3.715, 4.652, -12.406], [0.3, 4.647, -12.313], [3.356, 4.733, -12.243], [1.598, 1.686, -12.078], [1.762, 6.418, -11.926], [-1.694, 6.033, -11.972], [-1.639, 1.384, -11.801], [-0.026, 8.37, -10.175], [-3.379, 3.675, -10.168], [0.029, 3.658, -10.141], [3.401, 3.556, -10.14], [-1.691, 7.134, -10.117], [-1.675, 2.487, -10.081], [1.677, 2.439, -10.099], [1.711, 7.272, -10.06], [6.752, 4.788, -8.474], [-5.088, 5.966, -8.482], [1.713, 5.983, -8.464], [3.399, 4.783, -8.46], [-1.692, 1.209, -8.456], [-3.378, 4.812, -8.449], [0.015, 4.817, -8.441], [-1.684, 5.973, -8.441], [1.691, 2.388, -6.782], [1.7, 7.18, -6.771], [0.001, 8.378, -6.777], [-3.383, 3.596, -6.77], [-1.69, 2.398, -6.764], [0.007, 3.593, -6.769], [3.386, 3.591, -6.768], [-1.69, 7.185, -6.764], [-3.384, 4.788, -5.076], [1.694, 5.987, -5.076], [0.0, -0.001, -5.08], [-1.69, 5.985, -5.075], [0.003, 4.788, -5.074], [-1.691, 1.2, -5.075], [3.385, 4.786, -5.075], [-5.076, 5.985, -5.081], [-1.692, 7.18, -3.384], [-3.384, 3.59, -3.384], [1.692, 2.393, -3.384], [0.0, 8.376, -3.384], [1.692, 7.18, -3.384], [0.0, 3.59, -3.384], [-1.692, 2.393, -3.384], [3.384, 3.59, -3.384], [-6.769, 4.786, -1.692], [-1.692, 5.983, -1.692], [3.384, 4.786, -1.692], [-5.077, 5.983, -1.692], [-3.384, 4.786, -1.692], [1.692, 5.983, -1.692], [0.0, 4.786, -1.692], [-1.692, 1.197, -1.692], [1.692, 2.393, 0.0], [0.0, 8.376, 0.0], [-1.692, 2.393, 0.0], [3.384, 3.59, 0.0], [-1.692, 7.18, 0.0], [-3.384, 3.59, 0.0], [1.692, 7.18, 0.0], [0.0, 3.59, 0.0], [3.384, 4.786, 1.692], [-5.077, 5.983, 1.692], [0.0, 4.786, 1.692], [-1.692, 1.197, 1.692], [-6.769, 4.786, 1.692], [-1.692, 5.983, 1.692], [-3.384, 4.786, 1.692], [1.692, 5.983, 1.692], [-1.692, 2.393, 3.384], [3.384, 3.59, 3.384], [1.692, 7.18, 3.384], [0.0, 3.59, 3.384], [1.692, 2.393, 3.384], [0.0, 8.376, 3.384], [-1.692, 7.18, 3.384], [-3.384, 3.59, 3.384], [0.014, 4.82, 5.059], [-1.687, 1.197, 5.081], [-3.373, 4.785, 5.082], [1.699, 5.996, 5.062], [3.375, 4.805, 5.078], [-5.078, 5.931, 5.036], [-0.022, -0.004, 5.073], [-1.699, 5.986, 5.088], [1.684, 7.243, 6.679], [1.679, 2.383, 6.638], [-1.672, 2.444, 6.714], [0.072, 3.636, 6.735], [-0.049, 8.372, 6.77], [3.322, 3.608, 6.765], [-1.753, 7.189, 6.775], [-3.364, 3.642, 6.829], [1.343, 1.36, 8.431], [1.575, 6.389, 8.532], [-1.974, 6.23, 8.622], [0.204, 9.216, 8.622], [-1.742, 1.83, 8.69], [1.803, 4.064, 8.761], [-2.577, 4.045, 9.374], [-0.197, 5.559, 10.076], [0.056, 2.566, 10.145], [1.097, 8.056, 10.17], [3.241, 6.157, 10.203], [5.688, 4.864, 10.198], [3.794, 2.973, 10.242], [-0.925, 7.501, 10.305], [-4.415, 5.591, 10.429], [1.832, 4.381, 10.922], [-1.806, 3.831, 11.261], [-2.287, 5.734, 12.063], [-3.81, 3.545, 12.123], [-1.582, 1.957, 12.222], [2.094, 2.627, 12.219], [1.488, 6.17, 12.258], [-0.038, 4.122, 12.331], [-6.118, 5.217, 12.285], [3.688, 4.652, 12.337], [-0.811, 7.846, 12.327], [0.314, 2.25, 14.176], [1.849, 4.376, 14.235], [3.302, 6.525, 14.171], [-4.187, 5.442, 14.08], [-2.684, 7.554, 14.132], [5.589, 4.909, 14.21], [-2.0, 3.888, 14.132], [-0.455, 5.997, 14.165], [1.067, 8.133, 14.14], [2.243, 2.479, 16.053], [3.743, 4.602, 16.083], [-1.571, 1.994, 16.036], [-2.338, 5.73, 16.078], [-0.823, 7.843, 16.111], [-6.089, 5.199, 16.064], [-0.076, 4.118, 16.041], [1.38, 6.285, 16.042], [-3.86, 3.63, 16.034], [-2.693, 7.568, 18.027], [5.523, 4.944, 18.073], [0.317, 2.273, 17.89], [-0.434, 5.926, 18.02], [1.043, 8.121, 17.946], [-4.148, 5.442, 18.013], [1.806, 4.374, 17.867], [3.305, 6.525, 17.784], [-1.943, 3.854, 17.905]]}, "structure_relaxed_in_r2scan": {"lattice_angstrom": [[6.769, 4.786, 0.0], [-6.769, 4.786, 0.0], [-0.517, 4.463, 36.051]], "species": ["As", "Rh", "Rh", "Rh", "Rh", "Rh", "Rh", "Rh", "B", "B", "Rh", "B", "B", "B", "Rh", "Rh", "Rh", "Rh", "Rh", "Rh", "Rh", "Rh", "Rh", "Rh", "As", "As", "As", "As", "As", "As", "As", "As", "B", "B", "B", "B", "B", "As", "As", "B", "As", "B", "B", "As", "B", "B", "As", "As", "B", "As", "As", "B", "B", "As", "B", "As", "B", "As", "B", "As", "B", "As", "B", "As", "B", "As", "B", "As", "B", "As", "B", "As", "B", "As", "B", "As", "B", "As", "B", "As", "B", "As", "B", "As", "B", "As", "B", "As", "B", "As", "B", "As", "B", "As", "B", "As", "B", "As", "B", "As", "B", "As", "B", "As", "B", "As", "B", "As", "B", "B", "B", "As", "As", "As", "B", "As", "As", "As", "As", "B", "As", "Rh", "Rh", "Rh", "Rh", "Rh", "Rh", "Rh", "Rh", "B", "Rh", "B", "B", "Rh", "Rh", "Rh", "Rh", "Rh", "Rh", "Rh", "Rh", "Rh", "Rh", "Rh", "Rh", "Rh", "Rh", "Rh", "Rh", "Rh", "Rh", "Rh", "Rh", "Rh", "Rh", "Rh", "Rh", "Rh", "Rh", "Rh", "Rh", "Rh", "Rh", "Rh", "Rh", "Rh", "Rh", "Rh", "Rh"], "cartesian_positions_angstrom": [[1.82, 1.94, -16.325], [-4.192, 2.942, -16.217], [-0.653, 7.357, -16.094], [1.342, 5.356, -15.942], [3.635, 3.733, -16.074], [-2.904, 5.272, -16.165], [-0.334, 3.228, -16.096], [5.67, 5.421, -15.805], [3.583, 5.862, -15.946], [-0.817, 5.308, -15.836], [-5.276, 5.063, -14.624], [-0.367, 8.735, -14.422], [-3.555, 3.956, -14.433], [2.824, 4.928, -14.452], [2.069, 2.994, -14.018], [1.06, 7.211, -13.957], [-1.538, 4.501, -14.085], [3.891, 6.793, -14.082], [-1.922, 7.488, -13.772], [-0.322, 2.181, -13.594], [0.057, 9.333, -12.377], [-3.628, 4.669, -12.375], [0.317, 4.596, -12.315], [3.29, 4.76, -12.367], [1.588, 1.624, -12.024], [1.697, 6.398, -11.838], [-1.657, 6.009, -11.9], [-1.668, 1.317, -11.804], [-0.031, 8.39, -10.136], [-3.378, 3.663, -10.152], [0.017, 3.632, -10.134], [3.389, 3.593, -10.197], [-1.695, 7.164, -10.119], [-1.686, 2.462, -10.104], [1.69, 2.439, -10.11], [1.697, 7.283, -10.03], [6.75, 4.803, -8.455], [-5.084, 5.977, -8.471], [1.705, 5.981, -8.441], [3.394, 4.785, -8.478], [-1.7, 1.214, -8.446], [-3.377, 4.814, -8.445], [0.001, 4.817, -8.448], [-1.692, 5.991, -8.436], [1.692, 2.396, -6.777], [1.697, 7.186, -6.758], [-0.0, 8.383, -6.766], [-3.385, 3.596, -6.764], [-1.695, 2.405, -6.758], [0.003, 3.593, -6.77], [3.386, 3.593, -6.776], [-1.69, 7.192, -6.755], [-3.384, 4.793, -5.074], [1.694, 5.985, -5.072], [0.002, 0.004, -5.074], [-1.691, 5.985, -5.073], [0.002, 4.789, -5.076], [-1.692, 1.198, -5.074], [3.384, 4.788, -5.078], [-5.076, 5.987, -5.079], [-1.692, 7.18, -3.384], [-3.384, 3.59, -3.384], [1.692, 2.393, -3.384], [0.0, 8.376, -3.384], [1.692, 7.18, -3.384], [0.0, 3.59, -3.384], [-1.692, 2.393, -3.384], [3.384, 3.59, -3.384], [-6.769, 4.786, -1.692], [-1.692, 5.983, -1.692], [3.384, 4.786, -1.692], [-5.077, 5.983, -1.692], [-3.384, 4.786, -1.692], [1.692, 5.983, -1.692], [0.0, 4.786, -1.692], [-1.692, 1.197, -1.692], [1.692, 2.393, 0.0], [0.0, 8.376, 0.0], [-1.692, 2.393, 0.0], [3.384, 3.59, 0.0], [-1.692, 7.18, 0.0], [-3.384, 3.59, 0.0], [1.692, 7.18, 0.0], [0.0, 3.59, 0.0], [3.384, 4.786, 1.692], [-5.077, 5.983, 1.692], [0.0, 4.786, 1.692], [-1.692, 1.197, 1.692], [-6.769, 4.786, 1.692], [-1.692, 5.983, 1.692], [-3.384, 4.786, 1.692], [1.692, 5.983, 1.692], [-1.692, 2.393, 3.384], [3.384, 3.59, 3.384], [1.692, 7.18, 3.384], [0.0, 3.59, 3.384], [1.692, 2.393, 3.384], [0.0, 8.376, 3.384], [-1.692, 7.18, 3.384], [-3.384, 3.59, 3.384], [0.014, 4.82, 5.061], [-1.687, 1.203, 5.085], [-3.378, 4.778, 5.084], [1.699, 6.001, 5.06], [3.374, 4.807, 5.083], [-5.078, 5.927, 5.029], [-0.023, -0.006, 5.07], [-1.707, 5.985, 5.081], [1.679, 7.239, 6.697], [1.685, 2.379, 6.616], [-1.663, 2.458, 6.726], [0.078, 3.659, 6.759], [-0.054, 8.364, 6.765], [3.313, 3.621, 6.776], [-1.766, 7.196, 6.765], [-3.367, 3.646, 6.841], [1.302, 1.381, 8.403], [1.563, 6.382, 8.536], [-1.967, 6.245, 8.598], [0.201, 9.236, 8.601], [-1.72, 1.854, 8.7], [1.852, 4.098, 8.791], [-2.576, 4.087, 9.355], [-0.212, 5.597, 10.08], [0.102, 2.571, 10.161], [1.083, 8.084, 10.187], [3.25, 6.231, 10.2], [5.682, 4.884, 10.197], [3.793, 2.935, 10.239], [-0.94, 7.547, 10.267], [-4.397, 5.588, 10.38], [1.837, 4.378, 10.978], [-1.775, 3.798, 11.238], [-2.292, 5.701, 12.056], [-3.799, 3.532, 12.126], [-1.569, 1.962, 12.234], [2.116, 2.592, 12.226], [1.492, 6.174, 12.234], [-0.025, 4.128, 12.315], [-6.097, 5.206, 12.255], [3.681, 4.66, 12.29], [-0.816, 7.823, 12.293], [0.296, 2.239, 14.17], [1.864, 4.35, 14.204], [3.301, 6.52, 14.172], [-4.187, 5.441, 14.089], [-2.667, 7.536, 14.11], [5.601, 4.891, 14.19], [-1.991, 3.869, 14.143], [-0.466, 5.992, 14.166], [1.077, 8.122, 14.126], [2.248, 2.474, 16.049], [3.732, 4.6, 16.061], [-1.566, 1.978, 16.027], [-2.328, 5.711, 16.084], [-0.824, 7.844, 16.112], [-6.08, 5.18, 16.062], [-0.068, 4.113, 16.006], [1.4, 6.265, 16.025], [-3.862, 3.618, 16.04], [-2.704, 7.566, 18.025], [5.537, 4.948, 18.044], [0.318, 2.267, 17.884], [-0.411, 5.901, 18.0], [1.057, 8.113, 17.969], [-4.153, 5.418, 18.014], [1.801, 4.352, 17.874], [3.301, 6.528, 17.808], [-1.917, 3.814, 17.937]]}}], "notes_on_the_results": {"notes": ["at hole barriers under 0.23 eV the Fermi level is inside r²SCAN's own valence band, whose holes may hold the barrier up", "in all of its cells the two crystals have mixed, so the interface isn't abrupt: the barrier there is that of the mixed layer found, and not of the contact's own crystal and face, and the interface energy includes the heat of that reaction, as far as this thin cell and short search let it go"]}, "run_times": ["structure search with the learned potential PET-MAD, 4 runs (163 to 184 atoms): 700 to 1,166 s each on 16 vCPUs (AMD EPYC).", "r²SCAN relaxation in our DFT code, 2 runs (169 atoms): 267 to 677 s each on 16 vCPUs (AMD EPYC, Intel Xeon).", "r²SCAN single point in our DFT code (169 atoms): 1,192 s on 16 vCPUs (AMD EPYC).", "r²SCAN single point in our DFT code (169 atoms): 240 s on 16 vCPUs (AMD EPYC)."]}